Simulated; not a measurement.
{"formula": "Cu2ZnGeSe4", "space_group": "I-42m", "property": "refractive index and optical absorption", "method": {"name": "r²SCAN by independent particles, moved to HSE06's gap, without excitons, local fields, phonons or spin–orbit coupling", "program": "dft"}, "notes": ["Optical spectrum by independent particles, in the DFT code with r²SCAN, without excitons, local fields, phonons or spin–orbit coupling. Every transition is moved up by 0.72 eV, which makes the least direct gap 0.81 eV, as in HSE06. That is also its band gap.", "The remaining notes are on the crystal's structure and ground state.", "r²SCAN puts Cu's and Ag's filled d levels too high, so such a compound's gap is typically 0.6 to 1.1 eV too narrow, and can close."], "caution": "Some of these results are doubtful; see the notes after them.", "structure": {"cell": {"a": 5.578, "c": 11.192}, "sites": [["Cu", "4d", 0, 0.5, 0.25], ["Zn", "2a", 0, 0, 0], ["Ge", "2b", 0, 0, 0.5], ["Se", "8i", 0.245, 0.245, 0.3709]], "relaxed_in": "r²SCAN", "starting_structure": "a calculated one from the Materials Project"}, "values": {"refractive_index_at_589_nm": null, "onset_of_direct_absorption_at_1_per_μm_eV": null}, "ground_state": {"method": "r²SCAN", "program": "dft", "energy_above_hull_meV_per_atom": 8, "magnetic_order": "none"}, "notes_on_the_results": {"notes": ["The unshifted direct gap is under 0.15 eV. The dipoles grow as one over that gap, and a shift doesn't shrink them, so the absorption near the edge can be far too high. So none of the figures in these notes is given as a value.", "The transition across r²SCAN's least direct gap, at Γ, is allowed: its Kane energy 2|p|²/m is 2.8 eV, as a mean over polarisations (4.2 across c and 0.00 along c). That is summed over the 2 transitions within about 0.03 eV of the lowest.", "Averaged over polarisations, absorption reaches 1 per μm (10⁴ cm⁻¹) at 0.81 eV, which is at the band gap of 0.81 eV, and 10 per μm at 1.73 eV. At 589 nm (2.10 eV) it is 21 per μm.", "Some polarisation reaches 1 per μm at 0.81 eV, and at 0.98 eV all of them do, a spread of 0.17 eV. By axis, it is first reached at 0.81 eV across c and 0.98 eV along c.", "Up to 8 eV, the mean ε₂ has 5 peaks, of which the lowest in energy and the most prominent are 6.5 at 2.0 eV, 5.3 at 3.4 eV, 10 at 4.8 eV and 8.8 at 7.3 eV.", "With the ions held, the mean permittivity is 9.95 in the static limit, for a long-wave index of 3.15 and a birefringence of 0.140. At 589 nm the mean refractive index is 3.12 (2.77 across c and 3.73 along c), with a birefringence of 0.963. That photon's energy lies above the direct gap, so the index there is the real part of a complex one, and can change fast with the wavelength. The mean index doesn't rise from 656 nm to 486, where it is 3.54 and 2.74, so it has no Abbe number.", "Sunlight (AM1.5G) offers 54.0 mA/cm² above the band gap of 0.81 eV, of which a film 500 nm thick on a mirror, with no reflection at its front, absorbs 53.2. With only the radiative loss of a perfect absorber with that gap, the film's efficiency would be 25.7%.", "The shift exceeds the gap that it corrects, so the strength of the absorption near the edge is uncertain."], "on_the_method": {"known_error": "Our tests don't cover a spectrum that fails its checks."}}, "run_times": {"this_property": ["HSE06 single point with band energies, 2 runs (8 atoms, 5×5×5 k-mesh): 37 s (bands at 1 k-point) and 89 s (bands at 3 k-points) on 16 vCPUs.", "HSE06 single point (8 atoms, 5×5×5 k-mesh): 53 s on 16 vCPUs (Intel Xeon).", "r²SCAN single point with independent-particle optics, 2 runs (8 atoms, 392 k-points): 31 s (1 k-point for the optics, 11 empty bands) and 5.5 min (34 empty bands) on 4 vCPUs (AMD EPYC).", "Together these used 72 vCPU-minutes."]}}